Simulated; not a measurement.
{"formula": "K2NaAlP2", "space_group": "Ibam", "property": "effective masses", "method": {"name": "r²SCAN+rVV10 without spin–orbit coupling or phonons, as the bare bands' conductivity masses, averaged over each edge's carriers at 300 K", "program": "The DFT code and BoltzTraP2 26.3.1", "known_error": "In our tests against HSE06 with spin–orbit coupling, r²SCAN's mean masses were 8% off for the electrons of 12 semiconductors and 13% off for the holes of nine, which were mostly too light."}, "notes": ["A carrier's mass is the harmonic mean over directions.", "The distance to the next band is the least at one k-point, among the states within 0.1 eV of the edge.", "Values are capped at 50 mₑ. A heavier mass is only rough, and the interpolation's noise can make it far too light.", "Coordinates of k are in the reciprocal axes of the conventional cell.", "The remaining notes are on the crystal's structure and ground state.", "The gap in r²SCAN+rVV10 is typically 20 to 30% too narrow, by our tests."], "caution": "Some of these results are doubtful; see the notes after them.", "structure": {"cell": {"a": 6.558, "b": 14.485, "c": 6.253}, "sites": [["K", "8j", 0.2361, 0.1764, 0], ["Na", "4a", 0, 0, 0.25], ["Al", "4b", 0.5, 0, 0.25], ["P", "8j", 0.1989, 0.4079, 0]], "relaxed_in": "r²SCAN+rVV10", "starting_structure": "a calculated one from the Materials Project"}, "values": {"electron_mass_mₑ": 0.5, "electron_masses_by_direction_mₑ": {"along c": 0.41, "along a": 0.56, "along b": 0.58}, "electron_density_of_states_mass_mₑ": 0.97, "effective_density_of_conduction_states_at_300_K_per_cm3": 2.4e+19, "conduction_bottom_at": "near k = (0, 1, 0.34)", "distance_to_the_next_conduction_band_eV": 0.39, "hole_mass_mₑ": 2.0, "hole_masses_by_direction_mₑ": {"along c": 0.95, "along a": 2.4, "along b": "over 50"}, "hole_density_of_states_mass_mₑ": 4.5, "effective_density_of_valence_states_at_300_K_per_cm3": 2.4e+20, "valence_top_at": "near k = (0.5, 0, 0)", "distance_to_the_next_valence_band_eV": 0.28}, "ground_state": {"method": "r²SCAN+rVV10", "program": "dft", "energy_above_hull_meV_per_atom": 0, "magnetic_order": "none"}, "notes_on_the_results": {"notes": ["Holes, whose edge lies at a point near k = (0.5, 0, 0): 0.95 mₑ along c, 2.42 along a and 170 along b, with a harmonic mean of 2.03. Their density-of-states mass, with all bands and valleys, is 4.45 mₑ. At the edge's own wavevector, the next band lies 0.48 eV lower. Among the states within 0.1 eV of the edge, that vertical distance falls to about 0.28 eV.", "HSE06 puts the conduction bottom at Γ, so the electrons' masses may differ from these."]}, "run_times": {"this_property": ["r²SCAN+rVV10 single point with band energies, 6 runs (12 atoms, 32 k-points): from 6 s (bands at 40 k-points) to 19 s (bands at 258 k-points) on 16 vCPUs (AMD EPYC), summing to 70 s.", "r²SCAN+rVV10 single point with band energies (12 atoms, 32 k-points, bands at 1 k-point): 7 s on 4 vCPUs (AMD EPYC).", "BoltzTraP2, band interpolation and Boltzmann transport (12 atoms, 5 bands, 601 irreducible k-points): 14 s on 4 vCPUs (Intel Xeon).", "Together these used 20 vCPU-minutes."]}}